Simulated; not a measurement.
{"formula": "La2Ir7Al12", "space_group": "P-6", "property": "Bader charges", "method": {"name": "r²SCAN, with Bader's analysis of the density", "program": "our DFT code", "known_error": "In our tests on over 100 crystals, our DFT code's and VASP's mean charges of an element differed by 0.01 e in the median, and by about 0.3 e at most, in perchlorates, where our DFT code's match a calculation with all the electrons."}, "notes": ["Sites are numbered by element in the order of the structure's list, and are given only where an element's atoms differ by 0.05 e or more.", "A Bader charge is not an oxidation state: in a salt it's usually smaller, and in an alloy it also counts how the atoms share the space.", "Our own script averages the atoms' charges, and gives any maximum of the density on a bond between two like atoms of a non-metal or metalloid to those atoms.", "Electrons between the atoms, as in an electride, count as an atom's unless the density has a maximum there.", "The values leave out spin–orbit coupling."], "structure": {"cell": {"a": 9.881, "c": 4.101}, "sites": [["La", "1a", 0, 0, 0], ["La", "1d", "1/3", "2/3", 0.5], ["Ir", "1e", "2/3", "1/3", 0], ["Ir", "3j", 0.016, 0.4718, 0], ["Ir", "3k", 0.0031, 0.7362, 0.5], ["Al", "3j", 0.1685, 0.7764, 0], ["Al", "3j", 0.3816, 0.2117, 0], ["Al", "3k", 0.0093, 0.279, 0.5], ["Al", "3k", 0.5549, 0.4114, 0.5]], "relaxed_in": "r²SCAN", "starting_structure": "a calculated one from the Alexandria database"}, "values": {"mean_charges_e": {"La": 1.55, "Ir": -3.7, "Al": 1.9}, "charges_of_unlike_sites_e": {"Ir1": -4.02, "Ir2": -3.23, "Ir3": -4.06, "Al1": 1.82, "Al2": 1.99, "Al3": 1.74, "Al4": 2.05}, "mean_basin_volumes_Å3": {"La": 20.9, "Ir": 32.5, "Al": 6.5}}, "ground_state": {"method": "r²SCAN", "program": "our DFT code", "energy_above_hull_meV_per_atom": 17, "magnetic_order": "none"}, "run_times": {"this_property": ["Our DFT code, r²SCAN single point with Bader charges (21 atoms, 300 k-points): 27 s on 16 vCPUs (AMD EPYC)."]}}